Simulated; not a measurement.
{"formula": "MnTi2Te6", "space_group": "C2/m", "property": "plasma frequency and Fermi velocity", "method": {"name": "r²SCAN+rVV10", "program": "The DFT code and BoltzTraP2 26.3.1", "known_error": "In our tests on 28 metals, its plasma frequencies missed the measured ones by 13% in the median and were mostly too high, most of all in the magnets Fe and FeSn, at 1.7 and 2.6 times the measured."}, "notes": ["BoltzTraP2 interpolated the bands from 1926 irreducible k-points. The sums over the Fermi surface are at 300 K, without spin–orbit coupling. The plasma frequency is Drude's, unscreened. All electrons are taken to have one mean free path λ, which isn't calculated. Correlations that make electrons heavier are left out.", "These are the figures of the magnetic order that is given, and can change much with that order.", "The remaining notes are on the crystal's structure and ground state.", "r²SCAN+rVV10 can give a metal moments that are too large, or that the real one lacks, and can choose the wrong order."], "structure": {"cell": {"a": 14.449, "b": 3.832, "c": 9.23, "beta": 107.03}, "sites": [["Mn", "2a", 0, 0, 0], ["Ti", "4i", 0.329, 0, 0.6628], ["Te", "4i", 0.0279, 0, 0.3038], ["Te", "4i", 0.3119, 0, 0.3571], ["Te", "4i", 0.3607, 0, 0.9711]], "relaxed_in": "r²SCAN+rVV10", "starting_structure": "a calculated one from the Alexandria database"}, "values": {"plasma_frequency_eV": 2.56, "rms_fermi_velocity_1e5_m_per_s": 4.57, "resistivity_times_mean_free_path_1e-16_ohm_m2": 38.0, "lowest_plasma_frequency_eV": 2.21, "highest_plasma_frequency_eV": 2.78, "resistivity_times_mean_free_path_along_best_axis_1e-16_ohm_m2": 32.8, "resistivity_times_mean_free_path_along_worst_axis_1e-16_ohm_m2": 50.6, "spin_polarisation_of_current_percent": 3}, "ground_state": {"method": "r²SCAN+rVV10", "program": "dft", "energy_above_hull_meV_per_atom": 18, "magnetic_order": "ferromagnetic"}, "notes_on_the_results": {"notes": ["The plasma frequency is 2.78 eV along b, 2.65 at 18° from [101] and 2.21 at 8° from [10−1], with a root mean square of 2.56.", "The resistivity times λ is 32.8 × 10⁻¹⁶ Ω m² along b, 34.9 at 15° from [101] and 50.6 at 11° from [10−1], with a harmonic mean of 38.0.", "The mean plasma frequency is 1.83 eV for the majority spin and 1.78 eV for the minority spin, which add in squares. In these sums the two spins have 0.25 and 0.08 states per eV and atom, with root-mean-square velocities of 3.75 and 6.54 × 10⁵ m/s. With one relaxation time, the current's spin polarisation is 3%, in favour of the majority spin."]}, "run_times": {"this_property": ["r²SCAN+rVV10 single point with band energies, 9 runs (9 atoms, 432 k-points, spin-polarised): from 29 s (bands at 104 k-points) to 79 s (bands at 642 k-points) on 16 vCPUs, summing to 7.9 min.", "BoltzTraP2, band interpolation and Boltzmann transport, 4 runs (9 atoms, 13 bands): from 4 s (104 irreducible k-points) to 17 s (1,926 irreducible k-points) on 4 vCPUs (Intel Xeon), summing to 33 s.", "Together these used 2.1 vCPU-hours."]}}